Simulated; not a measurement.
{"formula": "Ca2RuGa2", "space_group": "Immm", "property": "optical response and colour of a metal", "method": {"name": "r²SCAN", "program": "dft", "known_error": "In our tests on 21 metals, its reflectance near 633 nm missed the measured one by 4 percentage points in the median, but by 19 to 28 in copper, TiN and AuAl₂, and in an earlier test by 38 in VN."}, "notes": ["The spectrum is that of independent particles, without local fields or spin–orbit coupling. The free electrons' damping isn't calculated, but taken as 0.1 eV. The transitions between bands are smeared by 0.1 eV, and their lifetimes, which would smooth peaks and dips, are left out.", "A reflectance is a flat surface's at normal incidence, and the colour is that of its mirror reflection in daylight. They and ε are means over polarisations. The film is free-standing and has that mean ε, and the sunlight is AM1.5G. The sphere is far smaller than the wavelength, and a value for a range is a mean over photon energy. The dip is the lowest clear local minimum from 390 to 750 nm, and its place is only rough.", "The lowest plasmon is taken as the first energy at which ε₁ rises through zero with an ε₂ under 2, or under 5 if that zero is sharp. The strongest peak of energy loss can lie far higher. Over 8 eV ε₁ often grazes zero, so the plasmon can be many eV wide, and another zero could have counted. Its energy hasn't been tested against measurement."], "values": {"unscreened_plasma_energy_of_free_electrons_eV": 4.19, "least_unscreened_plasma_energy_over_polarisations_eV": 2.67, "polarisation_of_plasmon_and_onset": "along a", "lowest_plasmon_eV": 13.47, "interband_onset_eV": null, "reflectance_percent": {"450 nm": 51, "550 nm": 52, "633 nm": 56, "650 nm": 58}, "permittivity_at_633_nm": {"ε1": -5.2, "ε2": 13}, "dip_in_reflectance": {"wavelength_nm": 470, "reflectance_percent": 49}, "interband_ε2": {"0.5 eV": 27, "0.75 eV": 25, "1 eV": 21, "1.25 eV": 29, "1.5 eV": 22, "2 eV": 13, "3 eV": 9.7, "5 eV": 4.1}, "plasmonic_quality_−ε1/ε2_at_633_nm": 0.39, "colour_CIELAB": {"L*": 77, "a*": 2, "b*": 1, "C*": 2}, "sunlight_absorbed_by_an_opaque_piece_percent": 44, "daylight_through_a_10_nm_film_percent": 34, "width_of_hyperbolic_range_eV": 0.0, "absorption_of_a_small_sphere_in_water_um2_per_um3": {"400 to 700 nm": 18, "700 to 1350 nm": 5.3}, "mean_interband_ε2_from_800_to_2500_nm": 25}, "structure": {"cell": {"a": 4.136, "b": 5.752, "c": 9.253}, "sites": [["Ca", "4i", 0, 0, 0.3027], ["Ru", "2b", 0, 0.5, 0.5], ["Ga", "4g", 0, 0.2411, 0]], "relaxed_in": "r²SCAN", "starting_structure": "a calculated one from the Alexandria database"}, "ground_state": {"method": "r²SCAN", "program": "dft", "energy_above_hull_meV_per_atom": 45, "magnetic_order": "none"}, "notes_on_the_results": {"notes": ["The free electrons' plasma energy is 4.19 eV (6.0 along a, 3.2 along b and 2.7 along c). The plasmon is given for light polarised along a, where the crystal conducts best. That polarisation's ε₁ first rises through zero at 4.63 eV, but with an ε₂ of 3.0 that is too damped to count as a plasmon. With such a loss a zero counts only if its width is under a fifth of its energy, and this one's width is 1.72 eV. The lowest zero that is sharp, or has little loss, is the plasmon at 13.47 eV.", "Up to 8 eV, the mean ε₂ of the transitions between bands has local peaks of 29 at 1.2 eV and 5.3 at 5.5 eV. For light polarised along a, the ε₂ of the transitions between bands is already over 1 at 0.3 eV, the lowest energy that is looked at, so no onset is given. A clear window, in which it stays under 1 just above the plasmon, is looked for only where the plasmon lies under 5 eV.", "At 633 nm, by axis, ε is −15 + 12i along a, −2.1 + 19i along b and 1.2 + 8.9i along c. Depending on the polarisation, it reflects 74% along a, 55% along b and 38% along c, a contrast of 36 points.", "Between 0.5 and 5 eV, a small sphere of it in water absorbs with its most prominent peak at 3.92 eV, where its cross-section for each volume is 93 μm² per μm³ and ε is −3.2 + 2.3i for the polarisation that absorbs most. The sphere's plasmon needs ε₁ near −3.5 and a small ε₂.", "From 0.63 eV to 3.22 eV, ε₁ is negative for one polarisation and positive for another, and that is the widest of several such stretches. But to count as hyperbolic it has to be larger in size than ε₂ in both, and no such range is 0.05 eV wide. Within that stretch it comes nearest at 0.90 eV, where ε is −32 + 43i along a, 12 + 16i along b and −0.84 + 14i along c."]}, "run_times": {"this_property": ["r²SCAN single point with independent-particle optics (5 atoms, 576 k-points, 288-point k-mesh for the optics, 79 bands, k·p interpolation between the k-points): 70 s on 4 vCPUs (Intel Xeon)."]}}